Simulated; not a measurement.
{"formula": "Mg2Pd3Sn", "space_group": "Cmmm", "property": "orbital make-up of the electronic states", "method": {"name": "r²SCAN, with Löwdin's projections of the states", "program": "our DFT code", "known_error": "In our tests on 61 crystals, our DFT code and VASP agreed within 0.05 eV on a centre and 1 point on a share nine times in ten, but another choice of orbitals often changes a share by 10 to 60% of itself, and typically moves a centre by 0.1 eV, or by 0.3 for an early metal's d and 0.7 for a metal's p."}, "notes": ["Our DFT code projects the states on free atoms' orbitals, made orthogonal by Löwdin's method, and our own script averages over energy, so counts and shares are approximate.", "A shell's centre is the mean energy of the middle 80% of its filled states, over all its element's atoms, and its marks are the means around their 10% and 90% points. Its count includes its share of the bonds, so a formally empty shell has one too.", "Energies are from the Fermi level, and states are counted down to −12 eV, or −17 for Sn 5s and Sn 5p. A shell may have gaps between its marks, so its centre is a mean and needn't be a level. Weight in a distant band can pull a mark far out, and the centre too.", "Densities of states are of both spins, and are converged to about 5%, except beside narrow peaks and in dips. Those at the Fermi level are averaged over about 0.1 eV, so beside a steep edge they take in its tail.", "These states are calculated without spin–orbit coupling, which would split Sn 5p."], "caution": "Some of these results are doubtful; see the notes after them.", "structure": {"cell": {"a": 4.453, "b": 13.404, "c": 3.315}, "sites": [["Mg", "4i", 0, 0.3299, 0], ["Pd", "2c", 0.5, 0, 0.5], ["Pd", "4j", 0, 0.1655, 0.5], ["Sn", "2a", 0, 0, 0]], "relaxed_in": "r²SCAN", "starting_structure": "a calculated one from the Alexandria database"}, "values": {"filled_shells": {"Pd 4d": {"electrons_per_atom": 9.6, "centre_eV": -3.3, "lower_mark_eV": -4.7, "upper_mark_eV": -2.0}, "Sn 5s": {"electrons_per_atom": 1.4, "centre_eV": -8.21, "lower_mark_eV": -10.1, "upper_mark_eV": -2.1}, "Sn 5p": {"electrons_per_atom": 3.0, "centre_eV": -3.83, "lower_mark_eV": -6.5, "upper_mark_eV": -0.6}}, "states_at_the_fermi_level_per_eV_per_atom": 0.34, "mean_states_per_eV_per_atom_in_ranges_from_the_fermi_level": {"−1.5 to 0 eV": 0.35, "−0.3 to 0 eV": 0.39, "0 to 0.3 eV": 0.32, "0 to 1.5 eV": 0.26}, "shares_at_the_fermi_level_percent": {"Pd 4d": 30, "Sn 5p": 24, "Sn 5s": 5, "the rest": 40}, "states_at_the_fermi_level_per_eV_per_atom_of_its_element": {"Pd 4d": 0.21, "Sn 5s": 0.1, "Sn 5p": 0.49}}, "ground_state": {"method": "r²SCAN", "program": "our DFT code", "energy_above_hull_meV_per_atom": 34, "magnetic_order": "none"}, "notes_on_the_results": {"notes": ["Within 1.5 eV of the Fermi level the density of states, per eV and atom and averaged over about 0.1 eV, is highest (0.53) at −0.60 eV. It stays above half of that from −0.83 to +0.72 eV. Within 1.5 eV of the Fermi level it is lowest (0.20) at +1.30 eV.", "The rest of the states lies in shells that aren't named, such as most elements' outer s, or in no orbital, as between the atoms. At the Fermi level it is so large that the named shells are a poor description. Most metals' empty p shells aren't projected on, so their neighbours' counts and shares take in part of that weight.", "The remaining notes are on the crystal's structure and ground state.", "The crystal lies 34 meV per atom above another structure of this formula, one from Alexandria in space group P-3m1."]}, "run_times": {"this_property": ["Our DFT code, r²SCAN single point with density of states (6 atoms, 891 k-points, 5,120-point k-mesh for the density of states): 17 s on 16 vCPUs (AMD EPYC)."]}}